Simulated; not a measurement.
{"formula": "Ca6Sb2PS", "space_group": "P2_1/c", "property": "magnetic ground state among collinear orders", "method": {"name": "r²SCAN+rVV10", "program": "dft", "known_error": "On metals with no moment on V to Ni or in an f shell in our tests, it told rightly whether a magnet has a net moment or is an antiferromagnet in 4 of 7, gave moments to 7 of 18 that have no magnetic order, and made weak magnets' moments several times too large. Its competing phases and elements may have used any of our builds. Put on one zero, their energies agreed within 0.13 meV per atom in nine of ten, but about one magnetic run in fifty ended in another state."}, "notes": ["The moments are spins alone, and a site's is that within a sphere whose radius is about 0.4 of its atom's shortest bond.", "A label such as Ca1 counts that element's sites, in the structure's order.", "The values with spin–orbit coupling rest on a further run, with no atom moved and the spins started along c. All the others leave it out.", "The polarisation is averaged over about 0.1 eV."], "caution": "Some of these results are doubtful; see the notes after them.", "values": {"magnetic_order": "ferromagnetic", "kind_of_order_is_decided_in_this_method": false, "net_moment_μB_per_formula_unit": 1.0, "magnetisation_T": 0.04, "site_moments_μB": {"Ca1": 0.04, "Ca2": 0.04, "Ca3": 0.04}, "spin_polarisation_at_fermi_level_percent": 94, "whole_band_gap_of_the_insulating_spin_eV": 1.66, "with_spin_orbit": {"net_spin_moment_μB_per_formula_unit": 1.0}, "without_it_on_the_same_k_points": {"net_spin_moment_μB_per_formula_unit": 1.0}, "list_of_orders": [{"order": "parallel spins", "energy_meV_per_magnetic_atom": 0}, {"order": "no moments", "energy_meV_per_magnetic_atom": 12.9}]}, "structure": {"cell": {"a": 7.128, "b": 8, "c": 12.55, "beta": 124.53}, "sites": [["Ca", "4e", 0.1271, 0.0448, 0.2492], ["Ca", "4e", 0.2375, 0.6943, 0.058], ["Ca", "4e", 0.3786, 0.1875, 0.0596], ["Sb", "4e", 0.285, 0.091, 0.7476], ["P", "2a", 0, 0, 0], ["S", "2d", 0.5, 0, 0.5]], "relaxed_in": "r²SCAN+rVV10", "starting_structure": "a calculated one from the Alexandria database"}, "ground_state": {"method": "r²SCAN+rVV10", "program": "dft", "energy_above_hull_meV_per_atom": 110}, "notes_on_the_results": {"notes": ["A rougher run with slight opposed spins ended close enough in energy to parallel spins that those may not be the lowest, so the kind of order isn't decided.", "By their coarse meshes of k-points, the list's energies can be several meV off.", "DFT often gives a metal weak moments that the real one lacks, so this one's may not be real.", "This is the lowest state found from nine collinear starts. The list's distances and energies, per Ca, are from rougher runs with fewer k-points, on the structure relaxed from parallel spins. With the two compared states relaxed and with the full k-points, the best other state lies 11.2 meV per Ca higher. Most of the moment lies outside the spheres of the atoms that count as magnetic, so these energies aren't couplings between those atoms' spins. One rougher run, whose opposed spins are slight within the atomic spheres, ended 4.8 meV per Ca above parallel spins, and isn't counted among the other states. So parallel spins may lead by less or not at all.", "It is a half-metal, with its gap in the minority spin. The polarisation's average reaches an edge of that gap, so the polarisation isn't a half-metal's 100% in the other spin, and the crystal may only be near one."]}}